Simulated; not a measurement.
{"property": "XPS core-level shifts at a defect", "host": "wurtzite ZnO", "formula": "ZnO", "space_group": "P6_3mc", "defect": "P on a site of Zn", "symbol": "P_Zn(+3)", "charge": 3, "series": ["Core-level shifts of the host's atoms around a guest on a site of Zn in wurtzite ZnO"], "method": "Every value is calculated by DFT, and not measured, in the plane-wave PAW program VASP 6.6.1. The cell has 140 sites, on a lattice from r²SCAN in our DFT code, with one mean-value k-point, a cutoff of 410 eV, a finer grid for the density than usual and the PAW files O, P_GW and Zn. The start is the lowest state of this charge in an earlier search of many sites, shapes and spins, in r²SCAN and HSE06. Its relaxation is in the meta-GGA r²SCAN, as a closed shell. That state's bonds, charges and core levels are used to choose at most three atoms, within 5.5 Å of the defect. On that structure, r²SCAN, the screened hybrid HSE06 and the GGA PBEsol give each one's binding energy as the difference of two total energies (ΔSCF), without and with a whole core hole. Its electron leaves the cell, the valence electrons relax, and the atoms and the other core electrons are held. The hole has no spin, and there is no spin–orbit coupling. Such an energy holds a constant of the PAW file, so only its shift is given, from a reference in the same supercell. Our own code aligns each cell with the perfect one by its far atoms' core levels, and takes out the potential of a charged defect's images, as Kumagai and Oba's point charges (Phys. Rev. B 89, 195205) in the crystal's calculated static permittivity. Bader charges are from critic2, with the smooth valence density summed in the whole density's basins, so they can differ from all-electron ones. The warm-ups start from neutral atoms' density, which in a charged cell draws a harmless warning from VASP's mixer (BRMIX).", "definitions": "A positive shift is to a higher binding energy. It's that between two peaks of one sample, with one Fermi level, in the limit of few defects. A defect that moves the Fermi level also moves all the peaks together, which isn't counted. A charged defect's own potential is counted, with no screening by free carriers or by a nearby defect of the other sign. The initial-state part is from the Kohn–Sham core level in the ground state, and the screening part is the rest, which is negative where the electrons screen the hole better than at the reference. The final state is the one that an SCF with a closed shell reached, and there are no satellites, widths or intensities. Few atoms lie beside a dilute defect, so a shift doesn't show that its peak could be seen. A small v is a vacancy.", "lab_check": "This method missed its lab check, whose mark was a mean miss of 25%. On 36 shifts of a host's atom with one or two known bonds changed, r²SCAN's mean miss was 0.63 eV, or 56% of the measured shifts' mean size (59% in HSE06 and 52% in PBEsol). Of the 34 that were measured at 0.3 eV or more, it gave 33 the right sign and 1 almost no shift, but it gave the smaller shift of Si–H in silicon the wrong sign. All are lines of O, C, Si, Ge or As, so no metal's line was checked, and none was measured at a lone defect in a bulk crystal. They are of the same bond at a surface, at an interface or in a film, where its strain, screening and charge differ. Our shift was too large in 13 of the 14 where our defect was charged (mostly O–H), and too small in 15 of the 22 where it was neutral. On 6 shifts between two forms of a guest, mostly in heavily doped or implanted samples, r²SCAN's mean miss was 2.55 eV (89%), with every sign right. Most of that miss is from two shifts in SiO₂ between forms of opposite charge, which it made about 2.5 times too large.", "known_error": "In our tests in r²SCAN, a cell about twice as large moved 35 shifts at 16 charged defects by a mean 0.02 eV (1.5% of their mean size) and at most 0.08, and 12 shifts at 6 neutral ones by a mean 0.04 eV (6%) and at most 0.15, at a deep defect in silicon. A cutoff of 600 eV with harder PAW files for the light elements moved 20 shifts by a mean 0.01 eV (0.7%). Like atoms' core levels in the perfect cells differ by up to 0.04 eV, and mostly by under 0.01, so a shift of under 0.1 eV means little. Searching 47 defects again, with three times the random moves, found a state that was over 0.1 eV lower at 5 of their 154 stable charges (3%), all in oxides.", "notes": ["P's own line isn't given, as this defect is the reference for P's other forms in this crystal."], "lines": [{"line": "O 1s", "atom": "O3", "which": "the O whose bonds the defect changes most, or one of several such, which is on or near a site of its own, 1.6 Å from the nearest part of the defect", "neighbours_in_r²SCAN": "1 P at 1.57 Å and 1 Zn at 2.25 Å", "Bader_charge_in_r²SCAN_e": -1.49, "against": "the line of O in the perfect crystal", "shift_eV": {"r²SCAN": 3.15, "HSE06": 3.3, "PBEsol": 2.9}, "agreement_between_methods": "The three methods agree on the sign. They span 0.40 eV, or 13% of their mean size.", "parts_in_r²SCAN_eV": {"initial_state": 2.62, "screening": 0.53}, "alignment_and_images_included_in_r²SCAN_eV": 1.11, "reference_sites_in_r²SCAN": [{"neighbours": "4 Zn at 1.97 to 1.98 Å", "Bader_charge_e": -1.27}]}, {"line": "Zn 2p", "atom": "Zn15", "which": "the Zn whose bonds the defect changes most, or one of several such, which is on or near a site of its own, 3.3 Å from the nearest part of the defect", "neighbours_in_r²SCAN": "4 O at 1.92 to 2.26 Å", "Bader_charge_in_r²SCAN_e": 1.28, "against": "the line of Zn in the perfect crystal", "shift_eV": {"r²SCAN": 1.6, "HSE06": 1.66, "PBEsol": 1.53}, "agreement_between_methods": "The three methods agree on the sign. They span 0.13 eV, or 8% of their mean size.", "parts_in_r²SCAN_eV": {"initial_state": 1.61, "screening": -0.01}, "alignment_and_images_included_in_r²SCAN_eV": 1.07, "reference_sites_in_r²SCAN": [{"neighbours": "4 O at 1.97 to 1.98 Å", "Bader_charge_e": 1.27}]}], "structure_in_r²SCAN": {"shape": "One P lies on a 4-fold site of Zn, with 4 O at 1.57 Å.", "largest_force_eV_per_Å": 0.03, "triplet_above_the_closed_shell_at_this_structure_and_k_point_eV": 1.99, "nearest_and_most_shifted_atoms": {"columns": "atom, x, y and z (Å from the defect's middle), Bader charge (e), and initial-state shift (eV; O 1s and Zn 2p) from its own site in the perfect crystal, or for one of the defect's own atoms from its reference", "rows": ["P1 0.000 0.000 0.000 +3.72 –", "O2 1.283 -0.741 -0.511 -1.49 +2.62", "O3 0.000 1.482 -0.512 -1.49 +2.62", "O4 -1.284 -0.740 -0.512 -1.49 +2.63", "O5 0.000 0.000 1.574 -1.48 +2.65", "O6 0.001 -0.003 -3.268 -1.26 +1.30", "Zn7 -1.709 -0.990 2.615 +1.28 +1.59", "Zn8 1.714 -0.990 2.619 +1.28 +1.59", "Zn9 -0.001 1.982 2.624 +1.28 +1.60", "Zn10 1.714 2.841 0.017 +1.28 +1.58", "Zn11 -1.605 -2.910 0.014 +1.28 +1.59", "Zn12 1.602 -2.912 0.016 +1.28 +1.59", "Zn13 -1.721 2.844 0.018 +1.28 +1.59", "Zn14 3.331 0.064 0.024 +1.28 +1.60", "Zn15 -3.331 0.066 0.024 +1.28 +1.61", "Zn16 -1.616 -0.930 -2.764 +1.28 +1.57"]}, "primitive_cell_Å": ["3.2354 0.0000 0.0000", "-1.6177 2.8020 0.0000", "0.0000 0.0000 5.2115"], "supercell_matrix": [[2, 4, -1], [1, -3, -1], [-4, -3, -1]], "nearest_image_Å": 12.4}, "run_times": ["r²SCAN relaxation in VASP, with core levels and a triplet's single point (140 atoms): 1,046 s on 16 vCPUs (AMD EPYC).", "r²SCAN relaxation of the perfect cell in VASP, with core levels (140 atoms): 606 s on 16 vCPUs (AMD EPYC).", "r²SCAN single point in VASP, and its Bader charges in critic2, 2 runs (140 atoms): 449 to 525 s each on 16 vCPUs (AMD EPYC).", "r²SCAN single points without a core hole and with each, in VASP, from a semilocal warm-up, 3 runs (140 atoms): 648 to 1,217 s each on 16 vCPUs (AMD EPYC).", "HSE06 single point without a core hole, in VASP, from a semilocal warm-up, 2 runs (140 atoms): 999 to 1,479 s each on 16 vCPUs (Intel Xeon).", "HSE06 single point with a core hole, in VASP, from a semilocal warm-up, 4 runs (140 atoms): 1,057 to 2,105 s each on 16 vCPUs (AMD EPYC, Intel Xeon).", "PBEsol single points without a core hole and with each, in VASP, from a semilocal warm-up, 3 runs (140 atoms): 512 to 644 s each on 16 vCPUs (AMD EPYC).", "PBEsol single point without a core hole, in VASP, from a semilocal warm-up (140 atoms): 241 s on 16 vCPUs (AMD EPYC)."]}